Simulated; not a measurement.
{"series": "CCHCHCHCHCC* + O* → CCHCHCCHCC* + OH*, on the clean faces of conductors", "what_changes": "the face", "about": "These values are gathered from the members' own records, and the series may have further members that aren't given here. A pair of members is compared in the methods that have both. The methods disagree on it if two put it in opposite orders, each by more than any stated margin, and it's otherwise too close to tell if one is within that margin. Signs are counted likewise. A percentage is null where the mean size is within the margin. Agreement between methods doesn't show that they're right.", "quantities": [{"quantity": "the reaction's energy, in eV", "methods_and_checks": ["Plane-wave PAW DFT. rev-vdW-DF2 made the structures and vibrations, from starts that learned potentials proposed, and r²SCAN+rVV10, optB88-vdW and RPBE are single points on those structures. optB88-vdW is close kin to rev-vdW-DF2, so their agreement shows little, and RPBE has no dispersion, so it binds large fragments too weakly. A star marks what is adsorbed. Each fragment is alone in its cell on a clean face, where a film that grows is crowded and rough. Energies are electronic, with no zero-point energy unless they say so. Against 9 binding energies of H, O and small molecules on Ru, Rh and Ir, derived from measurements, the mean absolute error was 0.33 eV (29% of the mean size) in rev-vdW-DF2, 0.49 (43%) in r²SCAN+rVV10, 0.33 (29%) in optB88-vdW and 0.29 (25%) in RPBE. In rev-vdW-DF2, all of them were too strong. RPBE's error is mostly that of NH₃ and two alkanes, which it binds too weakly or not at all. In rev-vdW-DF2, 7 differences between them of over 0.2 eV (0.61 on average) were 25% off, and 100% had the right sign. So rev-vdW-DF2 missed our pass mark (0.2 eV and 25%, with differences under 50% off and 85% right in sign). Trends between faces are barely tested. No measured case had a halogen, a precursor or a large ligand, or was on Mo or a compound."], "members": [{"member": "Mo(110)", "rev-vdW-DF2": 0.83, "r²SCAN+rVV10": 0.81, "optB88-vdW": 0.84, "RPBE": 0.85}, {"member": "Ru(10-15)", "rev-vdW-DF2": 0.01, "r²SCAN+rVV10": -0.05, "optB88-vdW": 0.09, "RPBE": 0.29}], "agreement": {"margin": 0.05, "all methods but RPBE": {"on_each_member's_sign": {"agree": 1, "disagree": 0, "too_close_to_tell": 1}, "on_each_pair's_order": {"agree": 1, "disagree": 0}}, "all methods": {"on_each_member's_sign": {"agree": 1, "disagree": 0, "too_close_to_tell": 1}, "on_each_pair's_order": {"agree": 1, "disagree": 0}}, "r²SCAN+rVV10 against rev-vdW-DF2": {"on_each_member's_sign": {"agree": 1, "disagree": 0, "too_close_to_tell": 1}, "on_each_pair's_order": {"agree": 1, "disagree": 0}, "mean_difference": -0.04, "mean_absolute_difference_as_percent_of_the_mean_size": 9.5, "mean_absolute_difference_in_changes_between_members_as_percent_of_their_mean_size": 4.9}, "optB88-vdW against rev-vdW-DF2": {"on_each_member's_sign": {"agree": 1, "disagree": 0, "too_close_to_tell": 1}, "on_each_pair's_order": {"agree": 1, "disagree": 0}, "mean_difference": 0.045, "mean_absolute_difference_as_percent_of_the_mean_size": 10.7, "mean_absolute_difference_in_changes_between_members_as_percent_of_their_mean_size": 8.5}, "RPBE against rev-vdW-DF2": {"on_each_member's_sign": {"agree": 1, "disagree": 0, "too_close_to_tell": 1}, "on_each_pair's_order": {"agree": 1, "disagree": 0}, "mean_difference": 0.15, "mean_absolute_difference_as_percent_of_the_mean_size": 35.7, "mean_absolute_difference_in_changes_between_members_as_percent_of_their_mean_size": 31.7}}}, {"quantity": "the barrier, as the rise from the reactants to the highest of them, the top and the products, in eV", "methods_and_checks": ["Plane-wave PAW DFT. rev-vdW-DF2 made the structures and vibrations, from starts that learned potentials proposed, and r²SCAN+rVV10, optB88-vdW and RPBE are single points on those structures. optB88-vdW is close kin to rev-vdW-DF2, so their agreement shows little, and RPBE has no dispersion, so it binds large fragments too weakly. A star marks what is adsorbed. Each fragment is alone in its cell on a clean face, where a film that grows is crowded and rough. Energies are electronic, with no zero-point energy unless they say so. Against 15 barriers of small molecules on Ru, Rh, Ir and NiAl, derived from measurements (three are those of functionals that match molecular beams, one of them RPBE), the mean absolute error was 0.41 eV (46% of the mean size) in rev-vdW-DF2, 0.50 (55%) in r²SCAN+rVV10, 0.35 (39%) in optB88-vdW and 0.16 (18%) in RPBE. On average rev-vdW-DF2 put the 7 from the gas 0.56 eV (77%) too low, the 5 splittings on the surface 0.29 eV (31%) too low and the 3 recombinations 0.28 eV (22%) too high. In rev-vdW-DF2, 29 differences between them of over 0.2 eV (0.87 on average) were 58% off, and 86% had the right sign. So rev-vdW-DF2 missed our pass mark (0.2 eV and 25%, with differences under 50% off and 85% right in sign). RPBE met it. Trends between faces are barely tested. No measured case had a halogen, a precursor or a large ligand, or was on Mo or a silicide."], "members": [{"member": "Mo(110)", "rev-vdW-DF2": 1.58, "r²SCAN+rVV10": 1.69, "optB88-vdW": 1.69, "RPBE": 1.69}, {"member": "Ru(10-15)", "rev-vdW-DF2": 1.59, "r²SCAN+rVV10": 1.72, "optB88-vdW": 1.67, "RPBE": 2.0}], "agreement": {"margin": 0.05, "all methods but RPBE": {"on_each_member's_sign": {"agree": 2, "disagree": 0}, "on_each_pair's_order": {"agree": 0, "disagree": 0, "too_close_to_tell": 1}}, "all methods": {"on_each_member's_sign": {"agree": 2, "disagree": 0}, "on_each_pair's_order": {"agree": 0, "disagree": 0, "too_close_to_tell": 1}}, "r²SCAN+rVV10 against rev-vdW-DF2": {"on_each_member's_sign": {"agree": 2, "disagree": 0}, "on_each_pair's_order": {"agree": 0, "disagree": 0, "too_close_to_tell": 1}, "mean_difference": 0.12, "mean_absolute_difference_as_percent_of_the_mean_size": 7.6, "mean_absolute_difference_in_changes_between_members_as_percent_of_their_mean_size": null}, "optB88-vdW against rev-vdW-DF2": {"on_each_member's_sign": {"agree": 2, "disagree": 0}, "on_each_pair's_order": {"agree": 0, "disagree": 0, "too_close_to_tell": 1}, "mean_difference": 0.095, "mean_absolute_difference_as_percent_of_the_mean_size": 6.0, "mean_absolute_difference_in_changes_between_members_as_percent_of_their_mean_size": null}, "RPBE against rev-vdW-DF2": {"on_each_member's_sign": {"agree": 2, "disagree": 0}, "on_each_pair's_order": {"agree": 0, "disagree": 0, "too_close_to_tell": 1}, "mean_difference": 0.26, "mean_absolute_difference_as_percent_of_the_mean_size": 16.4, "mean_absolute_difference_in_changes_between_members_as_percent_of_their_mean_size": null}}}]}